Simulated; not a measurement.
{"formula": "Sr2GeO4", "space_group": "Fddd", "property": "Raman spectrum", "method": {"name": "harmonic modes at Γ, from force constants, Born charges and Raman tensors by perturbation theory in r²SCAN, with Placzek's formula for a powder's areas at 532 nm and 300 K, off resonance", "program": "The DFT code, with our own scripts for the modes, their symmetries and their areas", "known_error": "In our tests on 40 insulators, half of 110 measured Raman lines were met within 1.4%, and nine in ten within 7%; the line of largest area was the one that is measured strongest in 8 of 10 crystals (whose spectra we took from memory), and no efficiency was set against a measured one."}, "notes": ["Strongest means of largest area. Widths aren't calculated, and a narrow line may stand taller.", "Only a few kinds of bond are examined in naming a mode's motion, so it may also stretch others.", "The remaining notes are on the crystal's structure and ground state.", "The gap in r²SCAN is typically 20 to 30% too narrow, by our tests."], "structure": {"origin_choice": 2, "cell": {"a": 6.574, "b": 10.463, "c": 13.05}, "sites": [["Sr", "16f", 0.125, 0.439, 0.125], ["Ge", "8a", 0.125, 0.125, 0.125], ["O", "32h", 0.0327, 0.2689, 0.4441]], "relaxed_in": "r²SCAN", "starting_structure": "a calculated one from the Alexandria database"}, "values": {"lines_allowed_by_symmetry": 21, "strongest_line_cm-1": 746, "strongest_line_percent_of_area": 38, "strongest_line_efficiency_1e-9_per_cm_per_sr": 80, "total_efficiency_1e-9_per_cm_per_sr": 210, "lines": [{"frequency_cm-1": 68, "symmetry": "B2g", "area_percent_of_strongest": 2, "kinetic_energy_and_motion": "Sr 62%, Ge 24%"}, {"frequency_cm-1": 73, "symmetry": "B3g", "area_percent_of_strongest": 3, "kinetic_energy_and_motion": "Sr 74%, O 15%"}, {"frequency_cm-1": 106, "symmetry": "B1g", "area_percent_of_strongest": "<1", "kinetic_energy_and_motion": "Ge 46%, Sr 29%, O 25%; shifts GeO₄ groups"}, {"frequency_cm-1": 120, "symmetry": "B3g", "area_percent_of_strongest": 7, "kinetic_energy_and_motion": "Sr 66%, Ge 21%"}, {"frequency_cm-1": 140, "symmetry": "Ag", "area_percent_of_strongest": 14, "kinetic_energy_and_motion": "Sr 99%"}, {"frequency_cm-1": 170, "symmetry": "B3g", "area_percent_of_strongest": "<1", "kinetic_energy_and_motion": "Sr 46%, Ge 31%, O 22%"}, {"frequency_cm-1": 171, "symmetry": "B1g", "area_percent_of_strongest": 11, "kinetic_energy_and_motion": "Sr 58%, O 39%"}, {"frequency_cm-1": 181, "symmetry": "B2g", "area_percent_of_strongest": 8, "kinetic_energy_and_motion": "O 87%; turns GeO₄ groups"}, {"frequency_cm-1": 185, "symmetry": "B1g", "area_percent_of_strongest": 1, "kinetic_energy_and_motion": "Sr 76%, O 21%"}, {"frequency_cm-1": 203, "symmetry": "B2g", "area_percent_of_strongest": "<1", "kinetic_energy_and_motion": "O 41%, Sr 32%, Ge 27%"}, {"frequency_cm-1": 232, "symmetry": "B1g", "area_percent_of_strongest": "<1", "kinetic_energy_and_motion": "O 45%, Sr 35%, Ge 20%"}, {"frequency_cm-1": 272, "symmetry": "B3g", "area_percent_of_strongest": "<1", "kinetic_energy_and_motion": "O 86%; turns GeO₄ groups"}, {"frequency_cm-1": 293, "symmetry": "Ag", "area_percent_of_strongest": 32, "kinetic_energy_and_motion": "O 100%; bends GeO₄ groups"}, {"frequency_cm-1": 364, "symmetry": "Ag", "area_percent_of_strongest": 41, "kinetic_energy_and_motion": "O 99%; bends GeO₄ groups"}, {"frequency_cm-1": 378, "symmetry": "B3g", "area_percent_of_strongest": "<1", "kinetic_energy_and_motion": "O 81%, Ge 18%; bends GeO₄ groups"}, {"frequency_cm-1": 398, "symmetry": "B1g", "area_percent_of_strongest": 19, "kinetic_energy_and_motion": "O 86%; bends GeO₄ groups"}, {"frequency_cm-1": 434, "symmetry": "B2g", "area_percent_of_strongest": 1, "kinetic_energy_and_motion": "O 77%, Ge 23%; bends GeO₄ groups"}, {"frequency_cm-1": 691, "symmetry": "B3g", "area_percent_of_strongest": 2, "kinetic_energy_and_motion": "O 82%, Ge 18%; stretches Ge–O antisymmetrically"}, {"frequency_cm-1": 694, "symmetry": "B1g", "area_percent_of_strongest": 13, "kinetic_energy_and_motion": "O 83%, Ge 17%; stretches Ge–O antisymmetrically"}, {"frequency_cm-1": 724, "symmetry": "B2g", "area_percent_of_strongest": 9, "kinetic_energy_and_motion": "O 81%, Ge 19%; stretches Ge–O antisymmetrically"}, {"frequency_cm-1": 746, "symmetry": "Ag", "area_percent_of_strongest": 100, "kinetic_energy_and_motion": "O 100%; stretches Ge–O symmetrically"}], "optical_modes_by_where_symmetry_allows_them": {"Raman": "4Ag + 6B1g + 5B2g + 6B3g", "infrared": "5B1u + 4B2u + 5B3u", "neither Raman nor infrared": "4Au"}, "mean_electronic_permittivity": 3.05}, "ground_state": {"method": "r²SCAN", "program": "dft", "energy_above_hull_meV_per_atom": 22, "magnetic_order": "none"}, "notes_on_the_results": {"notes": ["In the vibration at 746 cm⁻¹, with the largest move of an atom taken as 0.1 Å, the first-order changes of length include +0.10 Å for Ge–O (1.77 Å long) and −0.06 to 0.00 Å for Sr–O (2.48 to 2.57 Å long, and changing most at 2.48).", "A separate calculation of its harmonic spectrum, by frozen waves, found no imaginary mode at its own wavevectors.", "The remaining notes are on the crystal's structure and ground state.", "The crystal lies 22 meV per atom above another structure of this formula, one from the Materials Project in space group Pna2_1."]}, "run_times": {"this_property": ["r²SCAN DFPT Γ-point phonons, permittivity and Born charges with their ground state (14 atoms, 45 k-points, further k-points of its own for the field's response): 28 s on 16 vCPUs (AMD EPYC).", "r²SCAN DFPT Raman tensors and χ⁽²⁾ with their ground state (14 atoms, 3×3×3 k-mesh, 4×4×4 k-mesh for the density and further k-points of its own for the field's response): 56 s on 16 vCPUs (Intel Xeon).", "Together these used 22 vCPU-minutes."]}}